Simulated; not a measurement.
{"series": "Capture at the (+2/+1) level of interstitials in α-Al₂O₃", "what_changes": "the atom that is put in", "about": "These values are gathered from the members' own records, and the series may have further members that aren't given here. A pair of members is compared in the methods that have both. The methods disagree on it if two put it in opposite orders, each by more than any stated margin, and it's otherwise too close to tell if one is within that margin. Signs are counted likewise. A percentage is null where the mean size is within the margin. Agreement between methods doesn't show that they're right.", "quantities": [{"quantity": "the level above the valence band, in eV"}, {"quantity": "the mean of the two charges' relaxation energies, in eV"}, {"quantity": "the classical barrier to capturing an electron, in eV, where the level is in the gap and the curves give one under 2.5", "methods_and_checks": ["DFT, in supercells of 120 to 224 sites, with the screened hybrid HSE06, r²SCAN with 1/ε∞ of exact exchange (DD-r²SCAN), the middle-range hybrid HISS and plain r²SCAN. Each has its own band edges and its own curves, along the line between the two charges' minima. A small v is a vacancy. These missed their lab check: half of 16 in HSE06 were 0.12 to 2.3 eV where the measured activation energy is under 0.09, so a high one doesn't show that the real capture is slow."], "members": [{"member": "C_i", "note": "+1 is never the stable charge. Its own record has further notes. HSE06's, DD-r²SCAN's, HISS's and r²SCAN's rest on an extended curve.", "HSE06": 0.07, "HISS": 0.04, "r²SCAN": 0.03}, {"member": "N_i", "note": "Its own record has further notes. HSE06's and r²SCAN's rest on an extended curve.", "HSE06": 0.0, "r²SCAN": 0.03}, {"member": "O_i", "note": "Its own record has further notes. HSE06's is over 2.5."}, {"member": "Al_i", "note": "+2 is never the stable charge. HSE06's, DD-r²SCAN's and HISS's rest on an extended curve.", "DD-r²SCAN": 0.08, "HISS": 0.03, "r²SCAN": 0.0}, {"member": "Co_i"}, {"member": "Ni_i", "note": "HSE06's, DD-r²SCAN's, HISS's and r²SCAN's rest on an extended curve."}, {"member": "Cu_i"}, {"member": "Mo_i", "note": "HSE06's, DD-r²SCAN's, HISS's and r²SCAN's rest on an extended curve."}, {"member": "Ru_i", "note": "HSE06's, DD-r²SCAN's, HISS's and r²SCAN's rest on an extended curve."}, {"member": "Rh_i", "note": "Its own record has further notes. HSE06's rests on an extended curve."}, {"member": "Ag_i", "note": "Its own record has further notes. HSE06's is over 2.5."}, {"member": "Ta_i", "note": "+2 is never the stable charge."}, {"member": "W_i", "note": "HSE06's, DD-r²SCAN's, HISS's and r²SCAN's rest on an extended curve."}, {"member": "Ir_i"}, {"member": "Pt_i"}]}, {"quantity": "the classical barrier to capturing a hole, in eV, where the level is in the gap and the curves give one under 2.5"}]}